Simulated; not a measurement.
{"series": "Guests put into the same voids of amorphous W₃₉Si₂₃N₃₈, in which only the guest changes", "guest": "Nb", "host": "amorphous W₃₉Si₂₃N₃₈", "what": "One extra Nb atom, put in turn into each cell's roomiest void and the roomiest that lies 4.5 Å or more from that, and the lowest way that was found out of the place in which it comes to rest. That can be the site of a host atom, which it has pushed away. These are single hops, often uphill or with neighbours moving too, and not a path across the film.", "method": "Plane-wave PAW DFT in our DFT code, in neutral cells at the host's own lattice, with a Gaussian smearing of 0.1 eV and no vibrational terms. r²SCAN relaxed the atoms to about 0.025 eV/Å, and ran climbing-image elastic bands to 0.06, at the one k-point (¼, ¼, ¼) and without the program's default test that a top has only one unstable direction. Its energies are single points with a search for lower electronic states, on a shifted 2×2×2 mesh, with a smooth cutoff centred on 510 eV, and are extrapolated to no smearing. PBEsol and RPBE have the same structures, scaled to the host's volume in that functional, with no relaxation or search of their own, so a very low barrier can come out negative. They start from r²SCAN's state, or for a foreign guest from V to Ni afresh, with a moment on it.", "search": "The learned potential PET-MAD-S 1.6 let the guest fall, up to six times, to any lower state that it found within 2 Å or behind a barrier under 0.3 eV. It then pulled it in up to 16 directions until it rested in a well 2 Å or more away, and relaxed up to six of those paths. r²SCAN ran up to four of the lowest. From r²SCAN's start, another learned potential then made bands to up to 32 points around the guest, and r²SCAN ran up to three of the lowest. Where r²SCAN met a lower start, both searches proposed again from there, for up to six rounds in all. r²SCAN's lowest band from the last start that moves the guest 1.8 Å or more is given, with any that ends in a well preferred. In 1 of the voids a like guest's result pointed to a much lower path or site, so its path, or its whole structure with this guest in its place, was tried too, with more rounds from any lower start. ", "definitions": "The solution energy is the cell's with the guest, less the host's and that of an atom of the guest's element. Where the host relaxed to a lower state once the guest was taken out, that state is the reference (host_settled_by_eV). The barrier is the path's top over its start, and the top over the element is the sum of those two. Any settling of the glass along the path counts in its top and end. An element's reference is its crystal, relaxed in each functional: body-centred cubic Nb. A rate is (kT/h) exp(−barrier/kT), with that prefactor assumed, for a guest that is already at the start. It ignores the hop back, and so is no rate of diffusion. Neighbours lie within 0.45 Å of the sum of the two covalent radii. Charges and volumes are Bader's, and are null where the program warned of unstable basins at or beside the guest, and for Be, whose charges proved erratic. Moments are Hirshfeld's, and in a host that is otherwise no magnet a small one on the cell alone may be an artefact. atoms_near lists those within 3.6 Å of the guest, by their x, y and z from it in Å. band is at the one k-point, and gives each image's distance of the guest from its start in Å, and its energy in eV. Of the other bands, an unfinished one was usually stopped as too high, so its top is no saddle, and one to no well ends under 0.05 eV below its top. band's_warnings are the program's own codes. estimated_change_at_a_relaxed_volume_eV comes from the pressures and the bulk modulus, and isn't included in any value.", "lab_check": "This missed its check. It rests on three loose measurements of Cu's activation energy, with a mark of 25% on average. The last probably includes the energy of solution, and our mean top over the element is 58% under it. We found no value that we could use for amorphous Ta–N, Ta–Si–N, Ti–Si–N, W–N or a carbide. In 32 scored cases in metallic glasses the same barrier was on average 53% off, and too low in all. So these single hops' barriers and rates shouldn't be taken for those of long-range diffusion. No solution energy was checked.", "known_errors": "Sites differ, so in nitrides and carbides a case's mean solution energy has a standard error of about 0.24 eV (34% of its typical size), and its mean barrier one of 0.23 eV (18%). In other hosts those are 0.16 eV (26%) and 0.18 eV (16%). A missed path leaves a barrier too high, and a missed site leaves a solution energy too high and usually its barrier too low. A settling of the glass that no run exposed counts as binding, and leaves a solution energy too low. The later rounds of the search lowered the first round's top by over 0.1 eV in 161 of 791 voids. In 5% of hops the motion across the top is chiefly the host's, so the barrier of the guest's own step may differ. In 15 cases, a search twice as hard from another seed moved 90 solution energies by a mean of 0.24 eV (31% of their mean size): 22 down and 14 up by over 0.1 eV, and at worst by 2.0. It moved 88 barriers by a mean of 0.29 eV (22% of their mean size): 22 down and 24 up by over 0.1 eV, and at worst by 2.5. It moved those 15 cases' mean barriers by a mean of 0.16 eV (12% of their mean size). Going from the one k-point to the mesh moved 1309 barriers of voids and vacancies by a mean of 0.05 eV (5% of their mean size), and a 3×3×3 mesh then moved 16 voids' barriers by a mean of 0.02 eV (1% of their mean size). VASP's r²SCAN, on the same structures, differed from 23 barriers by a mean of 0.005 eV (0.5% of their mean size). The test of a top's order left 13 voids' barriers unchanged, 12 of them in metallic glasses. Three more, in trial cells of nitrides, gave no comparison, as the repeat found a lower start. No larger cell was tried.", "the_host": {"cells": "3 periodic cells with no surface, chosen from four or five for a low energy and no strong Bragg peak, though so small a cell can be partly ordered or demixed. Learned potentials quenched them from the melt (NEP89, under 1 GPa, at about 7 and 30 K/ps), with springs to keep hot anions from pairing. The learned PET-MAD-S 1.6 annealed each briefly and kept whichever of 330 or more local disturbances, swaps of unlike atoms among them, lowered it, and r²SCAN relaxed it to about zero stress. Such a glass can still settle further, and a deposited film can be more porous, less pure or crystalline.", "atoms_in_a_cell": {"N": 43, "Si": 26, "W": 43}, "in_r²SCAN_without_spin": {"density_g_cm3": 10.99, "one_cell's_rough_bulk_modulus_GPa": 190, "states_at_the_Fermi_level_per_eV_and_atom": 0.27, "mean_Bader_charges_e": {"N": -1.89, "Si": 1.61, "W": 0.91}}}, "over_the_voids": {"solution_energy_eV": {"count": 6, "r²SCAN's_range": [-2.27], "r²SCAN's_standard_error": 0.27, "methods'_agreement_beyond_0.05_eV": {"on_each_member's_sign": {"agree": 6, "disagree": 0}, "on_each_pair's_order": {"agree": 14, "disagree": 0, "too_close_to_tell": 1}}}, "barrier_eV": {"count": 6, "r²SCAN's_range": [1.36, 3.38], "r²SCAN's_standard_error": 0.31, "methods'_agreement_beyond_0.05_eV": {"on_each_member's_sign": {"agree": 6, "disagree": 0}, "on_each_pair's_order": {"agree": 12, "disagree": 0, "too_close_to_tell": 3}}}, "top_over_the_element_eV": {"count": 6, "r²SCAN's_range": [0.29], "r²SCAN's_standard_error": 0.17, "methods'_agreement_beyond_0.05_eV": {"on_each_member's_sign": {"agree": 6, "disagree": 0}, "on_each_pair's_order": {"agree": 11, "disagree": 1, "too_close_to_tell": 3}}}}, "voids": [{"cell": 1, "doubts": ["Some of these results are doubtful; see the notes after them."], "solution_energy_eV": {"r²SCAN": -0.76, "PBEsol": -0.98, "RPBE": -0.42}, "barrier_eV": {"PBEsol": 2.29, "RPBE": 1.67}, "top_over_the_element_eV": {"PBEsol": 1.31, "RPBE": 1.25}, "end_over_start_eV": {"PBEsol": 1.69, "RPBE": 1.09}, "log10_of_the_hop's_rate_per_s": {"100 °C": {"r²SCAN": -13.9, "PBEsol": -18.0, "RPBE": -9.7, "spread": 8.3}, "400 °C": {"r²SCAN": -1.7, "PBEsol": -4.0, "RPBE": 0.6, "spread": 4.6}}, "host_settled_by_eV": {"r²SCAN": 0.89}, "in_r²SCAN": {"start's_distance_from_the_void_Å": 0.8, "at_the_start": {"neighbours": {"N": {"count": 4, "shortest_Å": 2.14, "mean_Å": 2.25}, "Si": {"count": 4, "shortest_Å": 2.62, "mean_Å": 2.87}, "W": {"count": 7, "shortest_Å": 2.77, "mean_Å": 3.22}}, "charge_e": 1.54, "volume_Å³": 13.2, "moment_μB": 0.0}, "host_atoms_displaced_over_1_Å_at_the_start": {"W": 2}, "rise_in_the_cell's_pressure_on_insertion_GPa": 0.48, "estimated_change_at_a_relaxed_volume_eV": {"solution_energy": -0.02, "barrier": -0.32}, "at_the_top": {"neighbours": {"N": {"count": 3, "shortest_Å": 1.99, "mean_Å": 2.32}, "Si": {"count": 2, "shortest_Å": 2.59, "mean_Å": 2.66}, "W": {"count": 5, "shortest_Å": 2.6, "mean_Å": 2.98}}, "charge_e": 1.32, "volume_Å³": 15.5, "moment_μB": 0.0, "atoms_near": "N -0.05 -0.23 -1.97; N 1.09 0.23 1.88; Si -0.49 0.60 2.48; W 0.99 2.22 0.93; Si 2.67 0.54 0.17; N 0.65 2.47 -1.10; W -2.55 0.49 1.30; N 2.67 -1.30 -0.01; W -2.03 0.20 -2.18; W -1.37 2.61 -0.61; N -2.88 1.32 -0.61; Si -2.71 -1.78 0.34; Si 0.93 -0.95 -3.14; W 0.06 1.77 -2.92; Si 1.43 -1.03 2.96; N 3.20 0.58 -1.46; N -1.66 -3.17 -0.06"}, "moving_most_across_the_top": "the guest", "at_the_end": {"neighbours": {"N": {"count": 3, "shortest_Å": 2.0, "mean_Å": 2.1}, "Si": {"count": 2, "shortest_Å": 2.47, "mean_Å": 2.54}, "W": {"count": 5, "shortest_Å": 2.7, "mean_Å": 2.92}}, "charge_e": 1.33, "volume_Å³": 14.2, "moment_μB": 0.0}, "jump_Å": 2.49, "neighbours_left_behind": 9, "other_atoms_that_moved_over_1_Å": ["Si 1.2", "N 1.2"], "band": [[0.0, 0.0], [0.1, 0.43], [0.1, 0.7], [0.3, 0.47], [0.5, 0.12], [0.9, 0.5], [1.3, 1.5], [1.6, 1.95], [2.0, 1.97], [2.4, 1.59], [2.5, 1.55]], "other_bands'_tops_eV": ["2.07", "2.32", "2.48 (unfinished)", "3.01 (unfinished)", "3.10 (unfinished)", "3.53 (unfinished)"], "moved_with_spin": false, "rise_in_the_cell's_pressure_from_start_to_top_GPa": 2.62}, "notes_on_the_results": {"doubts": ["The host settled by 0.9 eV around this guest, so its cell is no longer quite the one that other guests met."]}}, {"cell": 1, "doubts": ["Some of these results are doubtful; see the notes after them."], "solution_energy_eV": {"r²SCAN": -2.27, "PBEsol": -2.4, "RPBE": -1.77}, "barrier_eV": {"r²SCAN": 3.38, "PBEsol": 3.46, "RPBE": 2.97}, "top_over_the_element_eV": {"PBEsol": 1.06, "RPBE": 1.2}, "end_over_start_eV": {"PBEsol": 3.12, "RPBE": 2.65}, "log10_of_the_hop's_rate_per_s": {"100 °C": {"r²SCAN": -32.8, "PBEsol": -33.9, "RPBE": -27.3, "spread": 6.6}, "400 °C": {"r²SCAN": -12.2, "PBEsol": -12.8, "RPBE": -9.1, "spread": 3.7}}, "host_settled_by_eV": {"r²SCAN": 0.89}, "in_r²SCAN": {"start's_distance_from_the_void_Å": 1.7, "at_the_start": {"neighbours": {"N": {"count": 3, "shortest_Å": 1.97, "mean_Å": 2.01}, "Si": {"count": 2, "shortest_Å": 2.53, "mean_Å": 2.73}, "W": {"count": 3, "shortest_Å": 2.75, "mean_Å": 3.01}}, "charge_e": 1.73, "volume_Å³": 13.4, "moment_μB": 0.0}, "host_atoms_displaced_over_1_Å_at_the_start": {"N": 3, "Si": 1}, "rise_in_the_cell's_pressure_on_insertion_GPa": 0.56, "estimated_change_at_a_relaxed_volume_eV": {"solution_energy": -0.07, "barrier": -0.46}, "at_the_top": {"neighbours": {"N": {"count": 3, "shortest_Å": 1.96, "mean_Å": 2.22}, "Si": {"count": 4, "shortest_Å": 2.52, "mean_Å": 2.85}, "W": {"count": 4, "shortest_Å": 2.67, "mean_Å": 2.96}}, "charge_e": 1.6, "volume_Å³": 13.5, "moment_μB": 0.0}, "moving_most_across_the_top": "W, 4.3 Å from the guest", "at_the_end": {"neighbours": {"N": {"count": 2, "shortest_Å": 1.98, "mean_Å": 1.98}, "Si": {"count": 4, "shortest_Å": 2.6, "mean_Å": 2.87}, "W": {"count": 4, "shortest_Å": 2.6, "mean_Å": 2.83}}, "charge_e": 1.54, "volume_Å³": 13.3, "moment_μB": 0.0}, "jump_Å": 2.52, "neighbours_left_behind": 5, "other_atoms_that_moved_over_1_Å": ["Si 1.5"], "band": [[0.0, 0.0], [0.4, 0.26], [0.9, 0.34], [1.1, 0.61], [1.4, 1.74], [1.7, 2.76], [2.0, 3.16], [2.3, 3.27], [2.4, 3.34], [2.4, 3.2], [2.5, 3.1]], "other_bands'_tops_eV": ["3.41", "3.55", "3.63 (unfinished)", "4.03 (unfinished)", "4.06 (unfinished)", "4.27 (unfinished)"], "moved_with_spin": false, "rise_in_the_cell's_pressure_from_start_to_top_GPa": 2.42}, "notes_on_the_results": {"doubts": ["The motion across the top is chiefly that of other atoms, so the barrier of the hopping atom's own step may differ.", "The host settled by 0.9 eV around this guest, so its cell is no longer quite the one that other guests met."]}}, {"cell": 2, "doubts": ["Some of these results are doubtful; see the notes after them."], "solution_energy_eV": {"r²SCAN": -0.83, "PBEsol": -1.11, "RPBE": -0.55}, "barrier_eV": {"r²SCAN": 1.44, "PBEsol": 1.42, "RPBE": 1.4}, "top_over_the_element_eV": {"r²SCAN": 0.61, "PBEsol": 0.31, "RPBE": 0.85}, "end_over_start_eV": {"PBEsol": 1.1, "RPBE": 1.12}, "log10_of_the_hop's_rate_per_s": {"100 °C": {"r²SCAN": -6.5, "PBEsol": -6.3, "RPBE": -6.0, "spread": 0.5}, "400 °C": {"r²SCAN": 2.4, "PBEsol": 2.5, "RPBE": 2.7, "spread": 0.3}}, "host_settled_by_eV": {"r²SCAN": 0.91}, "in_r²SCAN": {"start's_distance_from_the_void_Å": 1.9, "at_the_start": {"neighbours": {"N": {"count": 4, "shortest_Å": 2.16, "mean_Å": 2.19}, "Si": {"count": 4, "shortest_Å": 2.6, "mean_Å": 2.81}, "W": {"count": 5, "shortest_Å": 2.78, "mean_Å": 3.18}}, "charge_e": 1.6, "volume_Å³": 13.5, "moment_μB": 0.0}, "host_atoms_displaced_over_1_Å_at_the_start": {"N": 1}, "rise_in_the_cell's_pressure_on_insertion_GPa": 0.74, "estimated_change_at_a_relaxed_volume_eV": {"solution_energy": -0.08, "barrier": -0.02}, "at_the_top": {"neighbours": {"N": {"count": 4, "shortest_Å": 1.85, "mean_Å": 2.1}, "Si": {"count": 5, "shortest_Å": 2.95, "mean_Å": 3.06}, "W": {"count": 1, "shortest_Å": 2.83, "mean_Å": 2.83}}, "charge_e": 1.93, "volume_Å³": 13.8, "moment_μB": 0.5, "cell's_moment_μB": 0.5, "moment's_size_in_each_method_μB": {"r²SCAN": 0.5, "PBEsol": 0.0, "RPBE": 0.3}}, "moving_most_across_the_top": "the guest", "at_the_end": {"neighbours": {"N": {"count": 5, "shortest_Å": 1.84, "mean_Å": 2.13}, "Si": {"count": 3, "shortest_Å": 2.88, "mean_Å": 2.91}, "W": {"count": 1, "shortest_Å": 3.12, "mean_Å": 3.12}}, "charge_e": 2.28, "volume_Å³": 12.1, "moment_μB": 0.0}, "jump_Å": 2.17, "neighbours_left_behind": 9, "other_atoms_that_moved_over_1_Å": [], "band": [[0.0, 0.0], [0.1, 0.53], [0.2, 0.35], [0.7, 1.14], [1.4, 1.56], [1.6, 1.49], [1.7, 1.46], [1.8, 1.3], [1.9, 1.42], [2.2, 1.31]], "band's_warnings": ["neb_end_point"], "other_bands'_tops_eV": ["1.75", "2.22", "2.85 (unfinished)", "4.55 (unfinished)"], "moved_with_spin": false, "rise_in_the_cell's_pressure_from_start_to_top_GPa": 0.15}, "notes_on_the_results": {"doubts": ["The host settled by 0.9 eV around this guest, so its cell is no longer quite the one that other guests met."]}}, {"cell": 2, "solution_energy_eV": {"r²SCAN": -1.04, "PBEsol": -1.3, "RPBE": -0.76}, "barrier_eV": {"r²SCAN": 1.36, "PBEsol": 1.41}, "top_over_the_element_eV": {"r²SCAN": 0.32, "PBEsol": 0.11, "RPBE": 0.46}, "end_over_start_eV": {"r²SCAN": 0.95, "PBEsol": 1.01, "RPBE": 0.88}, "log10_of_the_hop's_rate_per_s": {"100 °C": {"r²SCAN": -5.5, "PBEsol": -6.1, "RPBE": -3.5, "spread": 2.6}, "400 °C": {"r²SCAN": 3.0, "PBEsol": 2.6, "RPBE": 4.0, "spread": 1.4}}, "in_r²SCAN": {"start's_distance_from_the_void_Å": 1.2, "at_the_start": {"neighbours": {"N": {"count": 4, "shortest_Å": 2.14, "mean_Å": 2.19}, "Si": {"count": 2, "shortest_Å": 2.76, "mean_Å": 2.98}, "W": {"count": 7, "shortest_Å": 2.67, "mean_Å": 2.98}}, "charge_e": 1.59, "volume_Å³": 12.1, "moment_μB": 0.0}, "host_atoms_displaced_over_1_Å_at_the_start": {"N": 1}, "rise_in_the_cell's_pressure_on_insertion_GPa": 0.3, "estimated_change_at_a_relaxed_volume_eV": {"solution_energy": 0.0, "barrier": -0.04}, "at_the_top": {"neighbours": {"N": {"count": 4, "shortest_Å": 2.16, "mean_Å": 2.27}, "W": {"count": 8, "shortest_Å": 2.57, "mean_Å": 2.99}}, "charge_e": 1.34, "volume_Å³": 13.6, "moment_μB": 0.0}, "moving_most_across_the_top": "the guest", "at_the_end": {"neighbours": {"N": {"count": 5, "shortest_Å": 2.12, "mean_Å": 2.22}, "Si": {"count": 1, "shortest_Å": 3.0, "mean_Å": 3.0}, "W": {"count": 7, "shortest_Å": 2.61, "mean_Å": 3.01}}, "charge_e": 1.61, "volume_Å³": 12.2, "moment_μB": 0.0, "cell's_moment_μB": 0.4}, "jump_Å": 2.34, "neighbours_left_behind": 7, "other_atoms_that_moved_over_1_Å": ["W 1.3"], "band": [[0.0, 0.0], [0.0, -0.01], [0.2, 0.08], [0.7, 0.33], [0.8, 0.49], [1.1, 0.62], [1.8, 1.36], [2.3, 0.97]], "band's_warnings": ["neb_end_point"], "other_bands'_tops_eV": ["2.42", "2.50", "3.13 (unfinished)", "3.59 (unfinished)"], "moved_with_spin": false, "rise_in_the_cell's_pressure_from_start_to_top_GPa": 0.96}}, {"cell": 3, "took_the_site_of_a_host_atom": "N", "solution_energy_eV": {"r²SCAN": -1.34, "PBEsol": -1.27, "RPBE": -1.16}, "barrier_eV": {"r²SCAN": 1.63, "PBEsol": 1.53, "RPBE": 1.54}, "top_over_the_element_eV": {"r²SCAN": 0.29, "PBEsol": 0.26, "RPBE": 0.38}, "end_over_start_eV": {"r²SCAN": 0.3, "PBEsol": 0.11, "RPBE": 0.13}, "log10_of_the_hop's_rate_per_s": {"100 °C": {"r²SCAN": -9.1, "PBEsol": -7.8, "RPBE": -7.9, "spread": 1.3}, "400 °C": {"r²SCAN": 0.9, "PBEsol": 1.7, "RPBE": 1.6, "spread": 0.8}}, "in_r²SCAN": {"start's_distance_from_the_void_Å": 3.7, "at_the_start": {"neighbours": {"N": {"count": 6, "shortest_Å": 2.11, "mean_Å": 2.24}, "W": {"count": 6, "shortest_Å": 2.79, "mean_Å": 3.05}}, "charge_e": 1.95, "volume_Å³": 11.4, "moment_μB": 0.0, "cell's_moment_μB": 0.8}, "host_atoms_displaced_over_1_Å_at_the_start": {"N": 7, "W": 2}, "rise_in_the_cell's_pressure_on_insertion_GPa": 3.56, "estimated_change_at_a_relaxed_volume_eV": {"solution_energy": -0.29, "barrier": 0.03}, "at_the_top": {"neighbours": {"N": {"count": 4, "shortest_Å": 1.95, "mean_Å": 2.1}, "W": {"count": 6, "shortest_Å": 2.59, "mean_Å": 3.2}}, "charge_e": 2.02, "volume_Å³": 12.6, "moment_μB": 0.1, "cell's_moment_μB": 1.5}, "moving_most_across_the_top": "the guest", "at_the_end": {"neighbours": {"N": {"count": 4, "shortest_Å": 2.01, "mean_Å": 2.06}, "W": {"count": 7, "shortest_Å": 2.89, "mean_Å": 3.05}}, "charge_e": 1.93, "volume_Å³": 12.0, "moment_μB": 0.0, "cell's_moment_μB": 1.6}, "jump_Å": 2.37, "neighbours_left_behind": 7, "other_atoms_that_moved_over_1_Å": ["W 2.5", "N 1.5"], "band": [[0.0, 0.0], [0.1, 0.01], [0.2, 0.39], [0.3, 1.36], [0.4, 1.8], [0.5, 1.31], [0.5, 0.25], [1.0], [1.6, 1.77], [2.2, 0.84], [2.4, 0.49]], "other_bands'_tops_eV": ["3.73", "2.38 (unfinished)", "3.24 (unfinished)", "3.36 (unfinished)", "3.62 (unfinished)"], "moved_with_spin": false, "rise_in_the_cell's_pressure_from_start_to_top_GPa": -0.17}}, {"cell": 3, "doubts": ["Some of these results are doubtful; see the notes after them."], "solution_energy_eV": {"PBEsol": -0.69, "RPBE": -0.25}, "barrier_eV": {"r²SCAN": 1.45, "PBEsol": 1.51, "RPBE": 1.45}, "top_over_the_element_eV": {"PBEsol": 0.82, "RPBE": 1.2}, "end_over_start_eV": {"r²SCAN": 0.6, "PBEsol": 0.88, "RPBE": 0.67}, "log10_of_the_hop's_rate_per_s": {"100 °C": {"r²SCAN": -6.6, "PBEsol": -7.5, "RPBE": -6.7, "spread": 0.9}, "400 °C": {"r²SCAN": 2.3, "PBEsol": 1.8, "RPBE": 2.3, "spread": 0.5}}, "host_settled_by_eV": {"r²SCAN": 0.65}, "in_r²SCAN": {"start's_distance_from_the_void_Å": 0.4, "at_the_start": {"neighbours": {"N": {"count": 4, "shortest_Å": 2.11, "mean_Å": 2.18}, "Si": {"count": 4, "shortest_Å": 2.6, "mean_Å": 2.76}, "W": {"count": 4, "shortest_Å": 2.68, "mean_Å": 2.78}}, "charge_e": 1.58, "volume_Å³": 11.8, "moment_μB": 0.0, "atoms_near": "N -1.18 -1.76 0.02; N -0.56 1.93 0.64; N 1.02 0.09 1.92; N -0.75 1.15 -1.88; Si -2.17 -0.79 1.18; Si 0.00 -2.44 -1.01; W -2.34 1.26 -0.37; W -0.77 0.92 2.48; Si 0.97 1.38 -2.21; W 2.08 -1.18 -1.49; W 2.41 -1.12 1.12; Si 0.85 2.88 0.40; N 1.57 2.67 -1.20; N -2.77 -0.42 -1.82; N 1.12 -2.52 1.92; Si -1.49 0.00 -3.07; Si 0.66 -1.42 3.23"}, "host_atoms_displaced_over_1_Å_at_the_start": {"Si": 1}, "rise_in_the_cell's_pressure_on_insertion_GPa": 1.55, "estimated_change_at_a_relaxed_volume_eV": {"solution_energy": -0.09, "barrier": 0.01}, "at_the_top": {"neighbours": {"N": {"count": 4, "shortest_Å": 2.03, "mean_Å": 2.28}, "Si": {"count": 4, "shortest_Å": 2.55, "mean_Å": 2.75}, "W": {"count": 6, "shortest_Å": 2.5, "mean_Å": 3.05}}, "charge_e": 1.5, "volume_Å³": 12.4, "moment_μB": 0.0}, "moving_most_across_the_top": "the guest", "at_the_end": {"neighbours": {"N": {"count": 3, "shortest_Å": 2.16, "mean_Å": 2.28}, "Si": {"count": 4, "shortest_Å": 2.55, "mean_Å": 2.75}, "W": {"count": 6, "shortest_Å": 2.52, "mean_Å": 2.9}}, "charge_e": 1.27, "volume_Å³": 12.7, "moment_μB": 0.0}, "jump_Å": 2.9, "neighbours_left_behind": 7, "other_atoms_that_moved_over_1_Å": [], "band": [[0.0, 0.0], [0.2, 0.42], [0.7, 1.41], [1.2, 1.41], [1.6, 1.33], [1.8, 1.39], [2.2, 1.49], [2.6, 1.16], [2.8, 0.88], [2.9, 0.82]], "other_bands'_tops_eV": ["1.49", "1.49", "2.26 (unfinished)", "2.28 (unfinished)", "3.23 (unfinished)"], "moved_with_spin": false, "rise_in_the_cell's_pressure_from_start_to_top_GPa": -0.14}, "notes_on_the_results": {"doubts": ["The host settled by 0.7 eV around this guest, so its cell is no longer quite the one that other guests met."]}}], "run_times": ["a search for paths on the learned potential PET-MAD-S 1.6 (113 atoms): 4,614 s on 16 vCPUs (Intel Xeon).", "r²SCAN relaxations and elastic bands in our DFT code, for a guest in a void, 32 runs (113 atoms): 25 to 172 s each on one H100.", "searches for saddles and their ends with a learned potential, and not DFT, 17 runs (113 atoms): 28 to 140 s each on one shared H100.", "a search for paths on the learned potential PET-MAD-S 1.6, 8 runs (113 atoms): 1,622 to 2,876 s each on 4 vCPUs (AMD EPYC, Intel Xeon).", "searches for lower electronic states, and single points in r²SCAN, PBEsol and RPBE, in our DFT code, 11 runs (112 to 113 atoms): 30 to 148 s each on one H100.", "r²SCAN relaxation of an element's crystal in our DFT code (1 atoms): 9 s on 8 vCPUs (AMD EPYC).", "PBEsol relaxation of an element's crystal in our DFT code (1 atoms): 7 s on 8 vCPUs (AMD EPYC).", "RPBE relaxation of an element's crystal in our DFT code (1 atoms): 6 s on 8 vCPUs (AMD EPYC).", "searches for lower electronic states, and single points in r²SCAN, PBEsol and RPBE, in our DFT code, 2 runs (112 atoms): 32 s each on one H200."]}